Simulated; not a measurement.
{"formula": "NbBr5", "space_group": "P-1", "property": "an insulator's quasiparticle gap, with spin–orbit coupling", "method": {"name": "G₀W₀ with spin–orbit coupling, starting from the crystal as relaxed in r²SCAN+rVV10", "program": "dft", "run_in": "G₀W₀ with spin–orbit coupling", "as_run": ["G₀W₀ from r²SCAN, by the DFT code, on the structure that r²SCAN+rVV10 relaxed in the DFT code, with the screening's full dependence on frequency and without phonons. Each band edge is then moved as spin–orbit coupling moves it in r²SCAN."], "by_quantity": ["band gap, least direct gap: G₀W₀ from r²SCAN, plus r²SCAN's shift by spin–orbit coupling"], "in_general": "One step of many-body perturbation theory corrects the band edges, usually r²SCAN's. With elements beyond Ni, each then moves as spin–orbit coupling moves it in r²SCAN. Excitons and phonons are left out. On 23 heavy-atom crystals it missed measured gaps by 0.2 eV on average and 0.9 at worst, mostly too wide. Beyond those, CsF's was 0.8 too narrow. Copper's filled d levels make gaps about 1 eV too narrow, probably partly because our basis is incomplete. The DFT code calculates the quasiparticle levels, and r²SCAN's with and without the coupling. Our own scripts extrapolate the first in plane waves and k-points, interpolate them onto the crystal's denser bands, and add the coupling's effect.", "caveats": ["No parameter was fitted to measurement, but r²SCAN is G₀W₀'s usual start here because it came nearest to measured gaps in tests, which may have included this crystal."]}, "notes": ["G₀W₀ from r²SCAN, by the DFT code, on the structure that r²SCAN+rVV10 relaxed in the DFT code, with the screening's full dependence on frequency and without phonons. Each band edge is then moved as spin–orbit coupling moves it in r²SCAN."], "caution": "Some of these results are doubtful; see the notes after them.", "values": {"band_gap_by_G₀W₀_plus_r²SCAN's_shift_by_spin–orbit_coupling_in_eV": 2.86, "least_direct_gap_by_G₀W₀_plus_r²SCAN's_shift_by_spin–orbit_coupling_in_eV": 2.95, "excess_of_the_least_direct_gap_over_the_band_gap_by_G₀W₀_plus_r²SCAN's_shift_by_spin–orbit_coupling_in_eV": 0.09}, "structure": {"cell": {"a": 6.485, "b": 7.067, "c": 9.614, "alpha": 108.93, "beta": 90.89, "gamma": 116.15}, "sites": [["Nb", "2i", 0.1073, 0.2225, 0.2236], ["Br", "2i", 0.0763, 0.8139, 0.5621], ["Br", "2i", 0.1236, 0.6156, 0.8516], ["Br", "2i", 0.2479, 0.1873, 0.9547], ["Br", "2i", 0.3105, 0.0051, 0.2484], ["Br", "2i", 0.4559, 0.5861, 0.3348]], "relaxed_in": "r²SCAN+rVV10", "starting_structure": "a measured one from the Crystallography Open Database"}, "notes_on_the_results": {"notes": ["Band gap in G₀W₀, with spin–orbit coupling: 2.86 eV, indirect, from Γ to a point near k = (0.29, 0.19, −0.33). The least direct gap is 2.95 eV, at Γ. Here k is in the reciprocal axes of the conventional cell. Without the coupling the band gap is 2.97 eV. The steps and the error that follow are of that gap.", "In r²SCAN without rVV10, G₀W₀'s two edge states lie 1.76 eV apart. With bare exact exchange in place of r²SCAN's exchange and correlation they would lie 9.9 eV apart, so screening takes back 6.9 eV. The quasiparticles' weights Z are 0.73 at the top and 0.72 at the bottom.", "Convergence: 18 k-points, with the screening and the empty bands cut off at 100 eV, give an unconverged 2.94 eV. Extrapolating the mesh, from 8 and 18 points, changes that by 0.00 eV. Extrapolating the basis, by runs with harder PAW files and cutoffs of up to 260 eV on a coarser mesh, and by a remainder that is fitted to higher cutoffs in small cells, changes it by +0.03 eV. An edge lies between the mesh's points, where the correction is interpolated. The numerical error is about ±0.05 eV, mostly from the basis."], "on_the_method": {"caveats": ["An edge lies between the mesh's points, where the correction is interpolated. The numerical error is about ±0.05 eV, mostly from the basis."], "uncertainty_of_the_calculation": {"band gap": "0.05 eV"}}}, "run_times": {"this_calculation": ["G₀W₀@r²SCAN quasiparticle energies with their ground state, 3 runs (12 atoms): from 25 s (4 k-points, 883 bands, 100 eV screening cutoff) to 55 s (4 k-points, 996 bands, 105 eV screening cutoff) on 4 vCPUs (AMD EPYC), summing to 2.0 min.", "G₀W₀@r²SCAN quasiparticle energies with their ground state, 2 runs (12 atoms): 49 s (4 k-points, 1,867 bands, 165 eV screening cutoff) and 52 s (18 k-points, 883 bands, 100 eV screening cutoff) on 16 vCPUs.", "G₀W₀@r²SCAN quasiparticle energies with their ground state (12 atoms, 4 k-points, 3,597 bands, 260 eV screening cutoff): 78 s on 60 vCPUs (AMD EPYC).", "r²SCAN+rVV10 single point with band energies, 2 runs (12 atoms, 32 k-points): 8 s (bands at 10 k-points) and 9 s (bands at 4 k-points) on 4 vCPUs (AMD EPYC).", "r²SCAN single point (12 atoms, 32 k-points): 10 s on 4 vCPUs (AMD EPYC).", "r²SCAN single point (12 atoms, 120 k-points): 6 s on 16 vCPUs (AMD EPYC).", "r²SCAN single point with band energies, 3 runs (12 atoms, 32 k-points): from 4 s (bands at 31 k-points) to 10 s (bands at 132 k-points) on 16 vCPUs, summing to 19 s.", "r²SCAN single point with band energies (12 atoms, 32 k-points, bands at 4 k-points): 8 s on 4 vCPUs (AMD EPYC).", "r²SCAN+SOC single point with band energies (12 atoms, 32 k-points, with a search for the band edges over many further k-points): 10 s on 16 vCPUs (AMD EPYC).", "Together these used 2.1 vCPU-hours."]}}